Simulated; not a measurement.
{"formula": "ZnIn2SeS3", "space_group": "P1", "property": "phonon spectrum", "method": {"name": "harmonic phonons by finite displacements in r²SCAN+rVV10", "program": "The DFT code for the forces and phonopy 4.13 for the dynamical matrices, with our own scripts for the force constants, their interpolation and the sums", "known_error": "In our tests of r²SCAN on insulators without moments, the highest optical frequency at Γ, without any longitudinal shift, was typically 1.3% from the measured one (91 crystals) and the entropy at 298 K 1.2% (62), with nine in ten within about 6 and 4%, but one soft polar mode was 30% too low. Those tests had phonopy's usual interpolation, and not this one, which hasn't been tested against measurement. It's least sure for the softest sound waves, which it can make too stiff or too soft, and so for the displacements, above all in layers, chains or molecules."}, "notes": ["The force constants are from frozen waves at 8 distinct wavevectors, on a superlattice that is at least 11 Å across.", "The LO–TO splitting is from Born charges and ε∞ found by perturbation theory with r²SCAN.", "The optical frequencies at Γ are without the shift of the longitudinal modes.", "The sums over the modes are given whether or not the crystal survives to each temperature, and leave out anharmonicity and thermal expansion.", "An instability between the calculated wavevectors could be missed, as could a weak one to a uniform strain.", "The Debye temperature is that of a Debye spectrum with the same mean frequency, and can lie far from the usual one, which rests on the sound waves.", "Wavevectors q are in the reciprocal axes of the conventional cell.", "The remaining notes are on the crystal's structure and ground state.", "The gap in r²SCAN+rVV10 is typically 20 to 30% too narrow, by our tests."], "values": {"has_imaginary_modes": false, "highest_frequency_cm-1": 347, "optical_frequencies_at_gamma_cm-1": [76, 80, 87, 97, 109, 122, 182, 201, 213, 226, 240, 251, 286, 295, 308, 315, 322, 325], "highest_longitudinal_frequency_at_gamma_cm-1": 347, "frequencies_at_zone_boundary_cm-1": {"q = (1/2, 1/2, 0)": [36, 50, 57, 64, 70, 80, 89, 108, 137, 189, 204, 208, 231, 243, 247, 288, 303, 310, 314, 318, 332], "q = (1/2, 1/2, 1/2)": [38, 51, 54, 56, 67, 85, 91, 118, 127, 186, 205, 216, 227, 241, 245, 287, 294, 315, 317, 323, 334], "q = (1/2, 0, 1/2)": [42, 58, 74, 81, 84, 88, 95, 109, 114, 178, 201, 209, 231, 239, 246, 299, 308, 309, 322, 326, 334], "q = (0, 1/2, 1/2)": [42, 59, 73, 77, 85, 90, 101, 106, 113, 177, 204, 206, 227, 244, 247, 297, 302, 314, 320, 326, 335], "q = (1/2, 0, 0)": [44, 61, 71, 74, 83, 92, 100, 103, 118, 180, 201, 212, 226, 238, 252, 298, 303, 307, 320, 330, 333], "q = (0, 1/2, 0)": [45, 60, 72, 76, 83, 90, 98, 103, 118, 180, 199, 214, 225, 238, 251, 298, 303, 314, 318, 330, 331], "q = (0, 0, 1/2)": [53, 56, 61, 65, 75, 84, 96, 101, 108, 180, 203, 217, 230, 244, 255, 294, 303, 309, 315, 327, 339]}, "dispersion_cm-1": {"(ζ, 0, 0)": {"ζ = 0": [0, 0, 0, 77, 80, 87, 97, 110, 125, 183, 202, 219, 231, 240, 255, 293, 301, 315, 321, 325, 332], "ζ = 1/8*": [16, 23, 29, 78, 80, 87, 97, 108, 124, 182, 203, 218, 231, 240, 254, 294, 301, 314, 320, 326, 332], "ζ = 1/4*": [31, 43, 54, 75, 83, 87, 96, 106, 121, 181, 203, 215, 230, 240, 253, 296, 301, 312, 320, 329, 331], "ζ = 3/8*": [41, 56, 66, 79, 80, 90, 97, 105, 119, 180, 202, 212, 227, 239, 253, 298, 302, 309, 320, 330, 332], "ζ = 1/2": [44, 61, 71, 74, 83, 92, 100, 103, 118, 180, 201, 212, 226, 238, 252, 298, 303, 307, 320, 330, 333]}, "(0, ζ, 0)": {"ζ = 0": [0, 0, 0, 77, 80, 87, 97, 110, 125, 182, 207, 215, 228, 245, 253, 288, 305, 311, 322, 324, 337], "ζ = 1/8*": [17, 23, 29, 78, 80, 87, 96, 108, 124, 182, 207, 215, 228, 244, 252, 289, 306, 311, 321, 325, 336], "ζ = 1/4*": [32, 43, 54, 75, 83, 89, 94, 106, 121, 181, 204, 214, 227, 242, 252, 292, 306, 311, 320, 327, 334], "ζ = 3/8*": [42, 56, 66, 77, 83, 90, 94, 105, 119, 181, 201, 214, 226, 240, 251, 295, 304, 313, 319, 329, 332], "ζ = 1/2": [45, 60, 72, 76, 83, 90, 98, 103, 118, 180, 199, 214, 225, 238, 251, 298, 303, 314, 318, 330, 331]}, "(0, 0, ζ)": {"ζ = 0": [0, 0, 0, 76, 80, 87, 97, 109, 131, 182, 202, 218, 227, 240, 258, 288, 295, 314, 321, 325, 344], "ζ = 1/8*": [17, 17, 27, 76, 79, 86, 96, 109, 128, 182, 202, 218, 227, 241, 258, 289, 296, 314, 321, 325, 344], "ζ = 1/4*": [33, 33, 52, 73, 75, 82, 94, 108, 121, 182, 203, 218, 228, 242, 257, 291, 299, 312, 319, 325, 342], "ζ = 3/8*": [46, 47, 67, 69, 72, 79, 92, 108, 111, 181, 203, 217, 229, 244, 255, 293, 302, 310, 316, 327, 340], "ζ = 1/2": [53, 56, 61, 65, 75, 84, 96, 101, 108, 180, 203, 217, 230, 244, 255, 294, 303, 309, 315, 327, 339]}}, "density_of_states": {"bin_width_cm-1": 20, "percent_of_modes": [0, 2, 9, 11, 12, 7, 3, 0, 1, 4, 10, 6, 8, 0, 5, 13, 10, 0]}, "mean_frequency_cm-1": 186, "mean_frequency_by_element_cm-1": {"Zn": 145, "In": 126, "Se": 152, "S": 252}, "debye_temperature_of_the_mean_frequency_K": 358, "widest_gap_cm-1": 39, "branch_groups": [{"branches": 9, "range_cm-1": [0, 138], "kinetic_energy_percent": {"In": 48, "Zn": 20, "S": 18, "Se": 14}}, {"branches": 1, "range_cm-1": [177, 189], "kinetic_energy_percent": {"Se": 37, "Zn": 29, "S": 20, "In": 14}}, {"branches": 5, "range_cm-1": [199, 261], "kinetic_energy_percent": {"S": 40, "Se": 28, "In": 18, "Zn": 14}}, {"branches": 6, "range_cm-1": [286, 347], "kinetic_energy_percent": {"S": 86, "In": 11}}], "zero_point_energy_meV_per_atom": 34.7, "vibrational_free_energy_meV_per_atom": {"50 K": 34, "100 K": 29, "200 K": 10, "298 K": -20, "600 K": -154, "1000 K": -390}, "vibrational_entropy_J_per_K_mol_atoms": {"50 K": 4.8, "100 K": 12.3, "200 K": 24.8, "298 K": 33.6, "600 K": 50.2, "1000 K": 62.8}, "isochoric_heat_capacity_J_per_K_mol_atoms": {"50 K": 7.7, "100 K": 14.5, "200 K": 20.9, "298 K": 22.9, "600 K": 24.4, "1000 K": 24.8}, "isochoric_specific_heat_at_298_K_J_per_g_K": 0.342, "mean_on_site_force_constant_N_per_m": {"Zn": 104, "In": 161, "Se": 130, "S": 135}, "rms_displacement_along_one_axis_at_298_K_Å": {"Zn": 0.118, "In": 0.113, "Se": 0.109, "S": 0.11}, "rms_displacement_along_one_axis_at_0_K_Å": {"Zn": 0.049, "In": 0.042, "Se": 0.044, "S": 0.053}, "rms_displacement_by_axis_at_298_K_Å": {"Zn": {"a": 0.115, "b": 0.117, "c": 0.117}, "In": {"a": 0.115, "b": 0.114, "c": 0.109}, "Se": {"a": 0.111, "b": 0.105, "c": 0.112}, "S": {"a": 0.11, "b": 0.111, "c": 0.107}}}, "structure": {"cell": {"a": 5.517, "b": 5.527, "c": 6.79, "alpha": 113.39, "beta": 113.33, "gamma": 90.5}, "sites": [["Zn", "1a", 0, 0, 0], ["In", "1a", 0.5049, 0.492, 0.9967], ["In", "1a", 0.7464, 0.2371, 0.4915], ["Se", "1a", 0.1351, 0.6498, 0.7246], ["S", "1a", 0.3532, 0.3751, 0.2514], ["S", "1a", 0.6205, 0.0905, 0.744], ["S", "1a", 0.9047, 0.8644, 0.2512]], "relaxed_in": "r²SCAN+rVV10", "starting_structure": "a calculated one from the Open Quantum Materials Database"}, "ground_state": {"method": "r²SCAN+rVV10", "program": "dft", "energy_above_hull_meV_per_atom": 25, "magnetic_order": "none"}, "notes_on_the_results": {"notes": ["For the interpolation, each force constant, apart from the dipoles' part, which is summed by Ewald's method, is shared among its pair's periodic images, with weights that fall as the seventh power of their distance, and the shares are then adjusted to meet Born and Huang's conditions of rotational invariance and zero stress. That leaves the modes at the superlattice's own wavevectors as they were calculated.", "The zone's boundary is listed only where a wave doubles the cell. The softest mode there has 58% of its kinetic energy on In, 20% on Se and 12% on S. In moves furthest.", "The dispersion's lines are in the reciprocal axes of the conventional cell, and run from Γ up to the wave that doubles the primitive cell. A point with * is interpolated, which is least sure for the lowest branches, and can make a real mode imaginary, or an imaginary one real. At ζ = 0 the longitudinal modes have their shift for that direction."]}, "run_times": {"this_property": ["r²SCAN+rVV10 single point, 190 runs: from 5 s (7 atoms, 192 k-points) to 26 s (14 atoms, 96 k-points) on 16 vCPUs, summing to 44 min.", "r²SCAN DFPT permittivity and Born charges with their ground state (7 atoms, 100 k-points, 294-point k-mesh for the density and further k-points of its own for the field's response): 67 s on 16 vCPUs (AMD EPYC).", "phonopy, phonon spectrum and thermal properties from given force constants (7 atoms): 3 s on 4 vCPUs (AMD EPYC).", "phonopy, phonon spectrum and thermal properties from given force constants (7 atoms): 11 s on 1 vCPU (Intel Xeon).", "phonopy, phonon density of states from given force constants (7 atoms): 5 s on 1 vCPU (Intel Xeon).", "phonopy, phonon dispersion from given force constants (7 atoms): 1 s on 1 vCPU (Intel Xeon).", "Together these used 12 vCPU-hours."]}}